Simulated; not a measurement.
{"formula": "CaPt2Si2", "space_group": "I4/mmm", "property": "Bader charges", "method": {"name": "r²SCAN, with Bader's analysis of the density", "program": "our DFT code", "known_error": "In our tests on over 100 crystals, our DFT code's and VASP's mean charges of an element differed by 0.01 e in the median, and by about 0.3 e at most, in perchlorates, where our DFT code's match a calculation with all the electrons."}, "notes": ["A Bader charge is not an oxidation state: in a salt it's usually smaller, and in an alloy it also counts how the atoms share the space.", "Our own script averages the atoms' charges, and gives any maximum of the density on a bond between two like atoms of a non-metal or metalloid to those atoms.", "Electrons between the atoms, as in an electride, count as an atom's unless the density has a maximum there.", "The values leave out spin–orbit coupling."], "caution": "The crystal's structure or ground state is in some doubt; see the notes after the results.", "structure": {"cell": {"a": 4.217, "c": 10.104}, "sites": [["Ca", "2a", 0, 0, 0], ["Pt", "4e", 0, 0, 0.3649], ["Si", "4d", 0, 0.5, 0.25]], "relaxed_in": "r²SCAN", "starting_structure": "a calculated one from the Open Quantum Materials Database"}, "values": {"mean_charges_e": {"Ca": 1.45, "Pt": -1.94, "Si": 1.21}, "mean_basin_volumes_Å3": {"Ca": 13.3, "Pt": 26.6, "Si": 11.6}}, "ground_state": {"method": "r²SCAN", "program": "our DFT code", "energy_above_hull_meV_per_atom": 82, "magnetic_order": "none"}, "notes_on_the_results": {"notes": ["The remaining notes are on the crystal's structure and ground state.", "The crystal lies 82 meV per atom above another structure of this formula, one built by analogy with a form of CaPt₂Ge₂, in space group P4/nmm."]}, "run_times": {"this_property": ["Our DFT code, r²SCAN single point with Bader charges (5 atoms, 972 k-points): 11 s on 4 vCPUs (Intel Xeon)."]}}